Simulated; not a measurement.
{"formula": "YRhAu2", "space_group": "I4/mmm", "property": "relaxed structure and formation energy", "method": {"name": "r²SCAN", "program": "our DFT code", "known_error": "On alloys and other crystals with few anions or none in our tests, it missed measured formation enthalpies by 0.05 eV per atom and volumes by 1.5% on average. Its competing phases and elements may have used any of our builds. Put on one zero, their energies agreed within 0.13 meV per atom in nine of ten, but about one magnetic run in fifty ended in another state."}, "notes": ["A learned potential took the relaxation's first steps, and DFT finished it. No distortion of lower symmetry was looked for, except any that an order of spins or orbitals brings, so the crystal may be unstable against one.", "The values with spin–orbit coupling rest on a further run, with no atom moved. All the others leave it out. In our tests on six compounds, our DFT code and VASP differed by 0.01 eV per atom on average in the coupling's effect on the formation energy.", "The hull is built from a list of measured and predicted phases of these elements, in the same method. Most of those were relaxed by a learned potential and then loosely by DFT, which in a few left the potential's cell as it was.", "In our tests the cohesive energies of 22 transition metals missed by 0.4 eV per atom on average, and a compound carries its elements' errors in proportion.", "The states at the Fermi level are averaged over about 0.1 eV.", "The formation energy is relative to hcp Y (ferromagnetic in r²SCAN, unlike the real metal; the moments lower that metal by about 40 meV per Y atom), fcc Rh and fcc Au.", "Our list of phases has no other structure of this formula, so none was compared."], "values": {"formation_energy_eV_per_atom": -0.685, "energy_above_hull_meV_per_atom": 20, "cohesive_energy_eV_per_atom": 4.79, "band_gap_eV": 0.0, "states_at_fermi_level_per_eV_per_atom": 0.28, "unenhanced_sommerfeld_coefficient_mJ_per_K2_per_mol_of_atoms": 0.67, "density_g_per_cm3": 13.39, "volume_Å3_per_atom": 18.17, "magnetic_order": "none", "formation_energy_with_spin_orbit_eV_per_atom": -0.7, "band_gap_with_spin_orbit_eV": 0.0, "states_at_fermi_level_with_spin_orbit_per_eV_per_atom": 0.25, "dimensions_of_bonding": 3, "is_polar": false, "nearest_neighbours_Å": {"Au–Au": 2.83, "Y–Rh": 2.83}, "neighbours": {"Y": "4 Rh at 2.83 Å and 8 Au at 3.02 Å [cuboctahedron]", "Rh": "4 Y at 2.83 Å and 8 Au at 3.02 Å [cuboctahedron]", "Au": "4 Au at 2.83 Å, 4 Y at 3.02 Å and 4 Rh at 3.02 Å [cuboctahedron]"}, "lowest_mixture_of_other_formulas": [{"formula": "YAu3", "space_group": "Pmmn", "share_of_atoms": 0.667, "formation_energy_eV_per_atom": -0.759, "structure_is_from": "the Materials Project"}, {"formula": "YRh3", "space_group": "P6_3/mmc", "share_of_atoms": 0.333, "formation_energy_eV_per_atom": -0.598, "structure_is_from": "the Materials Project"}], "energy_above_that_mixture_meV_per_atom": 20}, "structure": {"cell": {"a": 4.008, "c": 9.047}, "sites": [["Y", "2a", 0, 0, 0], ["Rh", "2b", 0, 0, 0.5], ["Au", "4d", 0, 0.5, 0.25]], "relaxed_in": "r²SCAN", "before_relaxation": {"source": "a calculated one from the Alexandria database", "space_group": "I4/mmm", "cell": {"a": 4.053, "c": 9.098}, "sites": [["Y", "2a", 0, 0, 0], ["Rh", "2b", 0, 0, 0.5], ["Au", "4d", 0, 0.5, 0.25]]}}, "notes_on_the_results": {"notes": ["No lower state came from starting with parallel spins.", "Its electrons could fill whole bands, but these overlap the next by at least 1.84 eV."]}, "run_times": {"relaxation_and_ground_state": ["The learned potential PET-MAD, first guess at the structure, which DFT may not use (4 atoms): 14 s on 4 vCPUs (Intel Xeon).", "Our DFT code, r²SCAN single point, 4 runs (4 atoms): from 5 s (432 k-points, light settings) to 16 s (432 k-points, spin-polarised, light settings) on 4 vCPUs, summing to 33 s.", "Our DFT code, r²SCAN relaxation (4 atoms, 512 k-points, 5 steps): 28 s on 4 vCPUs (Intel Xeon).", "Our DFT code, r²SCAN relaxation (4 atoms, 3,200 k-points, 4 steps): 9 s on 16 vCPUs (AMD EPYC).", "Our DFT code, r²SCAN single point with band energies (4 atoms, 600 k-points, bands at 278 k-points): 23 s on 4 vCPUs (Intel Xeon).", "Our DFT code, r²SCAN single point with density of states (4 atoms, 2,025 k-points): 20 s on 4 vCPUs (Intel Xeon).", "Our DFT code, r²SCAN+SOC single point with density of states (4 atoms, 2,025 k-points): 10 s on 16 vCPUs (AMD EPYC).", "Together these used 13 vCPU-minutes."]}}